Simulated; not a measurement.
{"what": "Modifying a surface, as before an etch: H replaced by Cl, on Si(110), with one H on each top Si atom", "coverage": "12 exchanges in the cell, which is 9.6 per nm², or 2 for each (1×1) cell of the unreconstructed face", "series": "The coverage changes, through 1, 3, 6, 9 and 12 in the cell.", "method": "Plane-wave PAW DFT in our DFT code, with a smooth cutoff centred on 570 eV, a Γ-centred 3×3 mesh, a dipole correction, and Gaussian smearing of 0.02 eV, extrapolated to zero. Slabs and gases were relaxed in r²SCAN+rVV10. RPBE, rev-vdW-DF2 and HSE06 are single points on the r²SCAN+rVV10 structures and lattice, and of those only rev-vdW-DF2 has dispersion. The cell keeps the untreated lattice, so a modified layer can be strained. Energies have no zero-point, thermal or spin–orbit terms, and none is a barrier. Each slab's energy had a search for lower electronic states, spin-polarised ones included (a lighter one in HSE06). Each gas is the lowest of a few shapes, in each functional's own lowest spin, which needn't be the measured ground state.", "starting_surface": "H₂₄Si₆₀, over 125.4 Å². The slab was cut from the bulk crystal, with 5 atomic layers and an H-capped back. The lowest layer and its H are held.", "search": "Basin hopping with short anneals, on the learned potentials PET-MAD-XS and PET-MAD-S (1.6), which have no spin, tried 17,000 structures, with the added atoms on the surface, in its bonds and beneath it. The lowest structures on like materials and with other added elements were also tried here, first on a learned potential. The surface's own atoms could move, but none was added or lost beyond the exchange, which fixes only the net composition. A structure didn't count if a molecule had come off (but for a hydride that hydrogen bonds hold), if two like added atoms had bonded, if one lay among the held atoms, or if it stood over 6 Å above the starting top. DFT calculated 13 of them and relaxed 2, with PET-MAD-S choosing the optimiser's steps. The lowest in this cell needn't be the real surface's form, nor one that it can reach.", "known_errors": "This kind's check against measurements passed for structures, and missed for energies and levels. In r²SCAN+rVV10, 25 bond lengths of adatoms on metals, Si and Ge were off by a mean 1.3% (0.03 Å), and the commonest site was right in all 30 layers, though for I on Ni(100) the lowest structure was a rebuilt one, and not the measured overlayer. It overbound H, O, Cl and I on metals by a mean 12% of the bond to the free atom (0.41 eV in 14 cases, against a mark of 8%), and by 28% in the four with a halogen. On those 14, rev-vdW-DF2 erred by 12% and RPBE by 5%. They take the lowest calculated coverage, which can be below the measured one. In r²SCAN+rVV10, eight changes of a work function, ionisation energy or electron affinity were off by a mean 38% (0.51 eV, against a mark of 25%), and 11 of 12 measured signs were right. The largest error was 87% (2.6 eV), for O on diamond, where the search found a rebuilt layer that the real surface needn't have. No binding energy was checked on a semiconductor. Against nine measured enthalpies of reactions among main-group gases, the bare electronic energies were off by a mean 2% (0.16 eV) in r²SCAN+rVV10, 8% in RPBE, 5% in rev-vdW-DF2 and 2% in HSE06. Against four of tungsten's fluorides, which also lack spin–orbit coupling, r²SCAN+rVV10 overbound by a mean 7% (0.9 eV). Removal energies haven't been checked against measurements, and aren't etch rates. They can jump by several eV between coverages, with how well the hole heals. Of about 1,600 whose remaining atoms another calculation also reached, a fifth were over 10% lower with the rest in its lowest known form. RPBE's removal energies can be far below the others'. In one test each on Si, TiN and HfO₂, relaxing the slabs in RPBE at its own volume raised them by 1, 5 and 19% (up to 0.65 eV), which closed under a fifth of that difference. A second search, twice as hard and from another seed, ended over 0.05 eV a cell above or below the first in 3 of 78 plain overlayers, and in 33 of 76 rebuilt layers. Those 33 differed by a median 3% of the mean reaction energy (0.04 eV), and four by over 10%. On the same structures and one k-point, VASP differed from our DFT code by a mean 0.7% in both 173 reaction energies (0.01 eV) and 100 removal energies (0.03 eV).", "lowest_structure_in_r²SCAN+rVV10": "The added atoms lie on the surface, and break none of its back bonds.", "reaction_energies_eV (negative is downhill)": [{"reaction": "H(surface) + HCl(g) → Cl(surface) + H₂(g)", "mean_from_the_starting_surface": {"r²SCAN+rVV10": -0.62, "RPBE": -0.26, "rev-vdW-DF2": -0.61, "HSE06": -0.37}, "methods_on_its_sign": "they agree", "mean_from_9_to_12_in_the_cell": {"r²SCAN+rVV10": -0.35, "RPBE": 0.13, "rev-vdW-DF2": -0.32, "HSE06": -0.06}}, {"reaction": "H(surface) + 1/2 Cl₂(g) → Cl(surface) + 1/2 H₂(g)", "mean_from_the_starting_surface": {"r²SCAN+rVV10": -1.59, "RPBE": -1.17, "rev-vdW-DF2": -1.47, "HSE06": -1.35}, "methods_on_its_sign": "they agree"}], "taking_off_an_atom": {"about": "The energy to take one atom of the surface into the gas, alone or with ligands from within 5 Å. PET-MAD-S ranked up to 12 unlike atoms that have enough within that reach, mostly with only their own and the nearest others, and DFT relaxed what the easiest of those left behind. That had no further search, so each value is an upper bound on its reaction's energy in this cell. A lone atom was taken from a modified site. Bonds and moves are net changes, since a like atom can drop into the hole. Only these products were tried.", "from_this_surface": [{"leaves_as": "SiCl(g)", "its_unpaired_electrons_in_r²SCAN+rVV10": 1, "energy_eV": {"r²SCAN+rVV10": 4.86, "RPBE": 3.28, "rev-vdW-DF2": 4.28, "HSE06": 4.54}, "methods_on_the_sign": "they agree", "bonds_cut": {"Si–Si": 3}, "net_bonds_gained_by_the_rest": {"Si–Si": 1}, "its_ligands": "It had 1 of its 1 ligand already.", "atoms_tried": 4, "largest_move_of_the_rest_Å": 0.88, "doubts": ["Some of these results are doubtful; see the notes after them."], "notes_on_the_results": {"doubts": ["It has little or no gap in r²SCAN+rVV10, and the mesh was chosen for a slab with one."]}}, {"leaves_as": "SiCl₂(g)", "its_unpaired_electrons_in_r²SCAN+rVV10": 0, "energy_eV": {"r²SCAN+rVV10": 3.38, "RPBE": 1.18, "rev-vdW-DF2": 2.68, "HSE06": 2.72}, "methods_on_the_sign": "they agree", "bonds_cut": {"Si–Si": 3, "Si–Cl": 1}, "net_bonds_gained_by_the_rest": {"Si–Si": 2}, "its_ligands": "It had 1 of its 2 ligands, and took 1 from other atoms.", "atoms_tried": 4, "largest_move_of_the_rest_Å": 1.25}, {"leaves_as": "SiCl₄(g)", "its_unpaired_electrons_in_r²SCAN+rVV10": 0, "energy_eV": {"r²SCAN+rVV10": 3.16, "RPBE": 0.5, "rev-vdW-DF2": 2.68, "HSE06": 2.42}, "methods_on_the_sign": "they agree", "bonds_cut": {"Si–Si": 3, "Si–Cl": 3}, "net_bonds_gained_by_the_rest": {"Si–Si": 3}, "its_ligands": "It had 1 of its 4 ligands, and took 3 from other atoms.", "atoms_tried": 2, "largest_move_of_the_rest_Å": 0.92, "doubts": ["Some of these results are doubtful; see the notes after them."], "notes_on_the_results": {"doubts": ["It has little or no gap in r²SCAN+rVV10, and the mesh was chosen for a slab with one."]}}], "from_the_starting_surface": [{"leaves_as": "SiH(g)", "its_unpaired_electrons_in_r²SCAN+rVV10": 1, "energy_eV": {"r²SCAN+rVV10": 6.34, "RPBE": 5.36, "rev-vdW-DF2": 5.85, "HSE06": 6.21}, "methods_on_the_sign": "they agree", "bonds_cut": {"Si–Si": 3}, "net_bonds_gained_by_the_rest": {"Si–Si": 2}, "its_ligands": "It had 1 of its 1 ligand already.", "atoms_tried": 2, "largest_move_of_the_rest_Å": 1.29, "doubts": ["Some of these results are doubtful; see the notes after them."], "notes_on_the_results": {"doubts": ["It has little or no gap in r²SCAN+rVV10, and the mesh was chosen for a slab with one."]}}]}, "the_modified_layer": {"about": "All in r²SCAN+rVV10, as means over each group. For the surface's own atoms, two numbers are the values before and after the modification. Bonds are judged by distance. A back bond joins two of the starting surface's atoms, other than H and terminal groups, and counts as broken once it's 25% longer or another atom has gone into it. ICOHP (more negative for a stronger covalent bond, and not a bond energy) and the bond order ICOBI come from our DFT code's own, still provisional projection, and compare only between bonds of the same elements. Bader's charges are left out where their basins are in doubt. Löwdin's depend on the projection, and show only trends.", "added_atoms": [{"atoms": "12 Cl, bonded to 1 Si", "height_over_those_Å": 1.88, "Bader_charge_e": -0.75, "Löwdin_charge_e": -0.18, "Cl–Si": {"length_Å": 2.047, "ICOHP_eV": -7.23, "ICOBI": 0.91}}], "lowest_and_highest_added_atom_over_the_starting_top_Å": [0.58, 0.62], "mean_distance_to_the_nearest_like_added_atom_Å": {"Cl": 3.19}, "the_surface's_atoms": [{"atoms": "12 Si, bonded to 1 Cl of the added atoms", "rise_Å": -0.07, "Bader_charge_e": [0.67, 0.74], "change_of_Löwdin_charge_e": 0.2, "back_bonds_an_atom": {"before": 3.0, "kept": 3.0}, "kept_back_bonds": {"to": "Si", "length_Å": [2.346, 2.322], "ICOHP_eV": [-5.56, -5.6], "ICOBI": [0.951, 0.881]}}], "broken_back_bonds_in_the_cell": 0}, "levels_eV": {"about": "The edges are the highest filled and lowest empty levels on the mesh, from the vacuum over the top face. The whole slab's are often states of its untreated back, so the upper half's take only levels with a third or more of their weight above about the starting slab's middle, and can jump by 1 eV or more as a level crosses that share. They are a thin slab's, which may be surface states, and aren't the bulk's ionisation energy or electron affinity.", "edges": {"r²SCAN+rVV10": {"before": {"whole_slab": [-4.82, -3.59], "upper_half": [-4.82, -3.59]}, "after": {"whole_slab": [-6.02, -4.88], "upper_half": [-6.02, -4.88]}}, "HSE06": {"before": {"whole_slab": [-5.05, -3.4], "upper_half": [-5.05, -3.4]}, "after": {"whole_slab": [-6.36, -4.79], "upper_half": [-6.36, -4.79]}}}, "rise_of_the_vacuum_level_over_the_held_atoms'_potential": {"r²SCAN+rVV10": 1.23, "RPBE": 1.13, "rev-vdW-DF2": 1.17, "HSE06": 1.33}}, "other_structures": {"others_that_r²SCAN+rVV10_relaxed_to_within_0.01_to_0.2_eV_a_cell": 0, "some_with_other_sites_or_bonds (which needn't be the next lowest)": [{"r²SCAN+rVV10_energy_above_this_one_eV_a_cell": 1.09, "added_atoms": "12 Cl bonded to 1 Si. Broken bonds of the surface's own: 2. New ones: 2."}]}, "structure": {"about": "Relaxed in r²SCAN+rVV10, in Cartesian Å, and without its 48 deepest atoms.", "cell": [[11.531, 0.0, 0.0], [0.0, 10.872, 0.0], [0.0, 0.0, 30.0]], "added": ["Cl 0.00 0.73 12.72", "Cl 7.69 0.73 12.72", "Cl 7.69 6.16 12.72", "Cl 3.85 0.73 12.71", "Cl 3.85 6.16 12.71", "Cl 0.00 6.16 12.71", "Cl 5.77 3.27 12.67", "Cl 1.92 8.71 12.67", "Cl 9.61 3.27 12.67", "Cl 5.77 8.71 12.67", "Cl 9.61 8.71 12.67", "Cl 1.92 3.27 12.67"], "others": ["Si 3.84 10.84 10.81", "Si 7.69 10.84 10.81", "Si 7.69 5.40 10.81", "Si 0.00 10.84 10.81", "Si 3.84 5.40 10.81", "Si 0.00 5.40 10.81", "Si 5.77 4.11 10.80", "Si 9.61 4.11 10.80", "Si 1.92 9.54 10.80", "Si 5.77 9.54 10.80", "Si 9.61 9.54 10.80", "Si 1.92 4.11 10.80", "Si 3.85 1.37 8.95", "Si 3.85 6.81 8.95", "Si 7.69 1.37 8.95", "Si 7.69 6.81 8.95", "Si 0.00 1.37 8.95", "Si 0.00 6.81 8.95", "Si 1.92 8.14 8.94", "Si 5.77 2.70 8.94", "Si 9.61 2.70 8.94", "Si 1.92 2.70 8.94", "Si 5.77 8.14 8.94", "Si 9.61 8.14 8.94"]}, "run_times": ["r²SCAN+rVV10 relaxation of the starting surface in our DFT code, with other functionals' single points (84 atoms): 344 s on 16 vCPUs (AMD EPYC).", "r²SCAN+rVV10 relaxations of a gas in our DFT code, with other functionals' single points, 7 runs (2 to 5 atoms): 29 to 682 s each on 8 vCPUs (AMD EPYC).", "relaxations with the treatment undone, on the learned potential PET-MAD-S (1.6): 186 s on 16 vCPUs (AMD EPYC 9755).", "r²SCAN+rVV10 relaxations of the surfaces that products leave behind, in our DFT code, with other functionals' single points, 2 runs (79 to 82 atoms): 886 to 5,437 s each on 16 vCPUs (AMD EPYC, AMD EPYC 9R45).", "HSE06 single points in our DFT code, from r²SCAN+rVV10's states, 2 runs (84 atoms): 1,144 to 3,147 s each on 32 vCPUs (AMD EPYC 9755, Intel Xeon).", "a look for atoms to remove, on the learned potential PET-MAD-S (1.6), 2 runs: 23 to 26 s each on 16 vCPUs (Intel Xeon).", "basin hopping on the learned potentials PET-MAD-XS and PET-MAD-S (1.6), 2 runs (84 atoms): 1,523 to 1,868 s each on 16 vCPUs (AMD EPYC, Intel Xeon).", "r²SCAN+rVV10 relaxations of a coverage's candidates in our DFT code, with other functionals' single points (84 atoms): 1,612 s on 16 vCPUs (Intel Xeon).", "relaxations with a learned potential, and not DFT, 2 runs (84 atoms): 1 s each on one shared H100."]}